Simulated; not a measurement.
{"formula": "Ca2Si", "space_group": "Pnma", "property": "point defect", "of": {"defect": "P on Si's site"}, "method": {"name": "r²SCAN supercell at one k-point, searched from several starting structures in PBEsol, corrected for its size, and set against HSE06's band edges", "program": "VASP 6.6.1, with our DFT code for the band edges and the permittivity, and pydefect 0.10.1 for the correction", "known_error": "Twenty donors' levels were 0.15 eV from measured ones on average, but the seven deeper than 0.1 eV were 0.4 off and the worst 1.4; formation energies were 0.5 eV off for Schottky and Frenkel pairs, nearly all in halides, and a like calculation of neutral oxygen vacancies was 0.8 eV off."}, "notes": ["Charges from +1 to −1 were calculated, in a supercell of 48 atoms whose images lie 11.8 Å apart. There, at one mean-value k-point, away from Γ, VASP relaxed eight defect structures with PBEsol, and then, with r²SCAN, the best at each charge that the defect held. A relaxation stops, often at its first step in the second functional, once it is predicted to gain under 4 meV more in the first or 8 meV in the second, and that gain is counted. One that runs out of steps may have up to 50 meV left. The size correction (after Kumagai and Oba) uses a static permittivity of 23 to 27 by axis, from our DFT code's perturbation theory with r²SCAN. That functional gives this crystal a direct gap of only 0.54 eV, so the permittivity is a rough one, from a coarse k-mesh that avoids the points of high symmetry.", "Only the nearest neighbours are listed, so longer bonds may be left out."], "caution": "Some of these results are doubtful; see the notes after them.", "values": {"host_band_gap_eV": 0.71, "stable_charges": [1, 0], "further_charges_may_be_stable": true, "transition_levels": [{"charges": "+1/0", "above_valence_band_eV": 0.7, "below_conduction_band_eV": 0.01, "kind": "shallow donor"}], "formation_energy_with_fermi_level_at_valence_band_top_eV": {"+1": -0.3, "0": 0.4}, "formation_energy_with_fermi_level_in_mid_gap_eV": 0.05, "growth_for_these_energies": {"favours_the_defect": "most", "chemical_potentials_from_elements_at_0_K_eV": {"P": -3.38, "Si": -1.63}, "in_equilibrium_with": ["elemental Ca", "solid Ca₅P₃ (structure by analogy)"]}}, "structure": {"cell": {"a": 7.619, "b": 4.815, "c": 9.007}, "sites": [["Ca", "4c", 0.0194, 0.25, 0.1776], ["Ca", "4c", 0.1537, 0.25, 0.5751], ["Si", "4c", 0.2534, 0.25, 0.8958]], "relaxed_in": "r²SCAN", "starting_structure": "a calculated one from the Materials Project"}, "ground_state": {"method": "r²SCAN", "program": "our DFT code", "energy_above_hull_meV_per_atom": 0, "magnetic_order": "none"}, "notes_on_the_results": {"notes": ["Aligned by the mean electrostatic potential, HSE06's valence-band top lies 0.10 eV below r²SCAN's, and its conduction-band bottom 0.07 eV above r²SCAN's, whose gap is 0.54 eV with the supercell's settings. Unless it is said below, a deep level stays put while those edges move, so its depth changes by that edge's shift.", "The level (+1/0) is shallow: no deeper state of its electron was found by a search that began in PBEsol, and a hydrogen-like model with a calculated band mass of 0.3 free-electron masses binds it by under 0.01 eV.", "At a charge of +1, it has 9 Ca at 2.93 to 3.70 Å, where Si had 9 Ca at 2.98 to 3.56 Å.", "At a charge of −1 the extra electrons spread widely from each of the search's usual starting structures that settled in PBEsol, whose conduction band lies too low. So four distorted starting structures were relaxed again at a k-point where that band lies 0.26 eV higher. None gave a settled structure with those electrons localised in the gap. A DX centre isn't ruled out.", "With the Fermi level less than 0.30 eV above the valence-band top its energy is below zero, so it would form until it had pushed the Fermi level back.", "The remaining notes are on the crystal's structure and ground state.", "At its size, the gap in r²SCAN is typically 20 to 40% too narrow, by our tests, and can be under half the real one."]}, "run_times": {"this_property": ["Our DFT code, r²SCAN single point (12 atoms, 45 k-points): 7 s on 4 vCPUs (AMD EPYC).", "Our DFT code, HSE06 single point with band energies (12 atoms, 54 k-points, bands at 2 k-points): 88 s on 16 vCPUs (AMD EPYC).", "Our DFT code, r²SCAN single point with band energies (12 atoms, 72 k-points, bands at 4 k-points): 14 s on 4 vCPUs (AMD EPYC).", "Our DFT code, r²SCAN DFPT permittivity and Born charges with their ground state (12 atoms, 45 k-points): 2.3 min on 16 vCPUs (AMD EPYC).", "Our DFT code, r²SCAN DFPT Γ-point phonons with their ground state (12 atoms, 45 k-points): 6.8 min on 16 vCPUs (AMD EPYC).", "pydefect, finite-size charge corrections, 7 runs: 2 s each on 4 vCPUs (AMD EPYC), summing to 14 s.", "Its runs, timed or not, include those on the perfect crystal, and any on an element, but not those behind its hull of competing phases."]}}